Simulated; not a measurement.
{"formula": "BaCaHfSnO6", "space_group": "F-43m", "property": "band gap under pressure", "method": {"name": "r²SCAN, from cells of slightly less and more volume with the shape and atoms relaxed, at 0 K", "program": "dft", "known_error": "In our tests of r²SCAN on nine mostly stiff crystals without moments, the gap's dE/d ln V was on average 1.0 eV from the measured one and its dE/dP 7 meV per GPa, though a soft crystal's error per GPa can be many times that."}, "notes": ["The slopes leave out spin–orbit coupling, which can change them.", "The remaining notes are on the crystal's structure and ground state.", "The gap in r²SCAN is typically 20 to 30% too narrow, by our tests."], "caution": "Some of these results are doubtful; see the notes after them.", "values": {"gap_slope_with_pressure_meV_per_GPa": 61.2, "gap_slope_with_log_volume_eV": -10.5, "least_direct_gap_slope_with_log_volume_eV": -10.5, "hydrostatic_bulk_modulus_GPa": 171}, "structure": {"cell": {"a": 8.205}, "sites": [["Ba", "4a", 0, 0, 0], ["Ca", "4b", 0.5, 0.5, 0.5], ["Hf", "4c", 0.25, 0.25, 0.25], ["Sn", "4d", 0.75, 0.75, 0.75], ["O", "24g", -0.0009, 0.25, 0.25]], "relaxed_in": "r²SCAN", "starting_structure": "a calculated one from the Alexandria database"}, "ground_state": {"method": "r²SCAN", "program": "dft", "energy_above_hull_meV_per_atom": 90, "band_gap_eV": 4.69, "band_gap_with_spin_orbit_eV": 4.69, "magnetic_order": "none"}, "notes_on_the_results": {"notes": ["With 2% less and more volume (steps of 0.02 in ln V), and the shape and atoms relaxed, the pressure changes by +3.57 and −3.26 GPa, which is a bulk modulus of 171 GPa.", "The r²SCAN gap changes by +208 meV when squeezed and by −210 meV when stretched, so dE/d ln V is −10.45 eV and dE/dP is 61.2 meV per GPa.", "The gap stays direct, so the least direct gap has nearly the same slope.", "A small strain leads to a lower energy, so the structure may be unstable, and these results are for it with its symmetry kept."]}, "run_times": {"this_property": ["r²SCAN relaxation in a fixed cell, 3 runs (10 atoms, 7×7×7 k-mesh): from 10 s (1 step) to 16 s (3 steps) on 4 vCPUs, summing to 41 s.", "r²SCAN single point with band energies, 3 runs (10 atoms, 4×4×4 k-mesh, bands at 22 k-points): 9 s each on 4 vCPUs, summing to 27 s.", "Together these used 4.5 vCPU-minutes."]}}